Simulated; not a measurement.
{"title": "A matched pair for the selective deposition of SiO₂: Si(NCO)₄, with aniline as the inhibitor, on Cu(111) and on SiO₂", "precursor": "Si(NCO)₄ [tetrakis(isocyanato)silane]", "inhibitor": "aniline", "co-reactant": "H₂O [water]", "series": ["Selective deposition: Si(NCO)₄ [tetrakis(isocyanato)silane], after aniline, on two surfaces. The first is each member in turn, and the second is amorphous SiO₂ with 4.1 OH per nm²", "Selective deposition: each precursor, after aniline, on two surfaces. The first is bare Cu(111), and the second is amorphous SiO₂ with 4.1 OH per nm²"], "method": "Plane-wave PAW DFT, on periodic slabs. Learned potentials quenched any glass and proposed the poses and paths, and r²SCAN+rVV10 refined the lowest, so it gives the structures, bond lengths and charges. The other functionals' energies are single points on those structures, with hybrids only where the slab has a gap. A lower pose or path may exist, and only a few sorts of first reaction were searched. On a layer those were up to three sorts at what is left of the surface, and one attack on the inhibitor.", "known_errors": "Such calculations failed our test of whether they predict a measured selectivity. A kinetic rule, which we fixed beforehand, turned their energies into a call of growth on one surface, on the other, or with no selectivity. It was right for 22 of 50 published cases (44%), where always saying “no selectivity” is right for 25. Of the 25 selective cases it got 6 and had 3 backwards, and it called 9 of the other 25 selective. Where all the functionals agreed it was right for 19 of 38. On 24 further cases it got 11, as does that same guess. This tests the slabs, the energies and that rule together, and says nothing of any one energy's accuracy. The simpler comparisons of rates that are given here weren't tested themselves, and neither they nor the methods' agreement should be read as a forecast of whether or where a film grows. Each surface is one small, ideal patch, which is taken to stay as it is. A rate is that of the most reactive site that was found, however scarce, so a face with few such sites can seem as reactive as one with many. Steps, grain boundaries, dirt, later reactions, the precursor's decomposition in the gas and the growth of nuclei are left out, so a ratio of first steps' rates isn't a film's selectivity. This method's transition states missed our check against measurements: r²SCAN+rVV10 put 18 of 19, mostly of small molecules on silicon and metals, lower against the gas than experiments do, and was off by 0.38 eV on average (76% of their mean size, or 3.7 decades in a rate at 250 °C), and rev-vdW-DF2 by 0.30 eV (59%). A second check judged r²SCAN+rVV10's mean errors by pass marks that we fixed beforehand. Its measurements are mostly of small molecules, and its desorptions mostly of weakly bound ones, near 200 K. The 55 free-energy barriers to desorption from metals were 22% off, mostly too high, which passes, but is no better than guessing one value for all (rev-vdW-DF2 was 30% off, mostly too low, and misses). Without Au and Ag r²SCAN+rVV10's error is 32%, which would miss. The 31 on bare oxides and graphite were 18% off, which passes (rev-vdW-DF2 was 29% off, and misses). The 20 prefactors of desorption were 1.5 decades off, mostly too high, which only just passes, but is no better than guessing one value for all. The 16 free-energy barriers to a first reaction on metals were 26% off, mostly too low, which misses (rev-vdW-DF2 was 26% off, mostly too low, and misses). The 14 free-energy barriers to a layer's decomposition on metals were 51% off, mostly too high, which misses, and is no better than guessing one value for all (rev-vdW-DF2 was 50% off, and misses). The worst was four times too high, in a perfect layer that left its fragments no free site, and 3 more layers gave no value. The 10 chances that a precursor reacts at a collision were 4.2 decades off, too high in 8, which misses, and is no better than guessing one value for all (rev-vdW-DF2 was 4.0 decades off, too high in 8, and misses). About half of those references are our estimates from the dose that saturates a face, whereas the calculation is for its best site. The 12 chances that H₂ or CH₄ reacts at a collision with a metal were 1.6 decades off, too high in 12, which passes (rev-vdW-DF2 was 1.0 decades off, too high in 10, and passes). The 43 full layers' densities were 27% off, which misses. On metals the outcome was right for 42 of 43 molecules that react on heating, and 18 of 27 that leave whole, which misses. Another 5 of its slowest cases hadn't ended. No rate was checked for a precursor of Mo, Ru or Hf, on a native oxide, or for any precursor on a layer. The SiO₂ slab isn't in its lowest form. The values here count from the slab as it was prepared, unless they say otherwise.", "definitions": "Energies are electronic ones, in eV, with no zero-point term. A binding energy, a top and a reaction energy count from the surface and the molecule apart, and are negative where they lie lower. A reaction's top is its highest saddle, or what stands in for one, and its products may lie higher still. Its barrier is that top above the whole molecule's bound state, as it's given. No barrier was searched between that state and the gas or a path's start, so the desorption barrier is taken as the binding's size. A reaction's values are those of the site where its path was followed, and its product may lie lower at another. A table of the fastest reaction's rates takes each method's own fastest at each temperature. But on a layer each reaction's way in from the gas was followed too, and gives the top where it's the harder step. A layer's loss counts from the intact layer, with any co-reactant apart. It's that of one of the better-held molecules, so a weaker one may go sooner, and the last ones later. A method that has no value for it is given r²SCAN+rVV10's in the fates. Those and the uptakes are a freshly dosed layer's, before any co-reactant. A star marks what is bound to the surface, and ·H a molecule or ligand that has taken up a hydrogen.", "rates": {"about": "Rates are by transition-state theory, from each named method's energies on r²SCAN+rVV10's structures, with a value for each temperature. The spread is the range of the methods' logarithms. rev-vdW-DF2 and optB88-vdW are close kin, so their agreement shows little. Gases are ideal, with their translation, rigid rotation, symmetry number and spin. Calculated vibrations are r²SCAN+rVV10's harmonic ones, of the whole molecule and of the surface's light atoms that it engages. A small imaginary one counts as real, and any under 50 cm⁻¹ is raised to that. Estimated vibrations come from a rule of ours, which turns a gas's rigid motions into soft vibrations and is fitted to calculated ones, so their prefactors are only typical ones. On 919 calculated states, most of them outside that fit, it misses the free energy's thermal part by 12% on average (about 13-fold in a rate at 280 °C), and by far more with bulky ligands, so it's shifted to match a like calculated state where there is one. For a bulky precursor that is bonded or reacting on an insulator's layer, that shift instead comes from fits of ours to how tightly its structure is held, made on about 4,000 calculated states. With each face left out in turn, they miss those states' thermal part by 5% on average (about threefold in a rate at 250 °C). They're less sure in the most crowded states, and at a top that is no saddle. On a conductor's layer the same fits are used, and are less sure, since they were made on insulators. They're corrected there by half of their mean miss on the clean face, for that precursor or else for others. Every site is taken to cover 0.2 nm², to match the calculated one, to ignore its neighbours and to trap each molecule that strikes it while it's empty. Desorption follows from that by detailed balance. “At once” marks a constant over kT/h, about 10¹³ s⁻¹, where this theory fails and no spread is given. A reaction's rate is how fast an unreacted site is converted for good, if that were its only reaction. A product can fall back until its by-product leaves, or until a further step uses it up, which is assumed to take a second. Only the time that a site spends unreacted is counted, so a rate can exceed that step's. A layer's group that leaves as a molecule counts as lost only once it's in the gas. An H atom that splits off an arriving molecule on a metal is assumed not to return. The rate includes the wait for a molecule, so it can't exceed the collisions, and methods that all reach that limit may still differ on the barrier. Tunnelling, other conformers and a weakly bound molecule's free gliding are left out, so the spread isn't the whole error. These are single steps on an ideal face, and not rates of growth.", "celsius": [150, 250, 350], "pressures_Pa": {"precursor": 10, "inhibitor": 100, "co-reactant": 100}}, "surfaces": {"Cu(111)": {"is": "bare Cu(111)", "work_function_eV": {"r²SCAN+rVV10": 4.93}}, "SiO₂": {"is": "amorphous SiO₂ with 4.1 OH per nm²", "note": "This is one patch of 1.5 nm² of one glass, whose sites differ from each other and from other patches'. It has strained small rings, and hollows about 5 Å deep.", "its_form_here": "These are the values of another form of the surface, 0.02 eV below the prepared one in r²SCAN+rVV10, to which it relaxed once a molecule was taken off.", "slab's_band_edges_from_the_vacuum_eV": {"r²SCAN+rVV10": {"highest_filled": -7.92, "lowest_empty": -1.73}, "HSE06-D3(BJ)": {"highest_filled": -8.87, "lowest_empty": -1.55}}}}, "precursor_on_the_clean_surfaces": {"Cu(111)": {"cell": "0.88 nm², 64 atoms before the gas, 4×4 k-points and 540 eV", "whole_molecule": {"held_by": "no bond or hydrogen bond, going by distances", "shortest_distances_Å": {"its N to the face's Cu": 3.08}, "bader_charge_of_the_bound_molecule_e": -0.1, "binding_energy_eV": {"r²SCAN+rVV10": -0.8, "rev-vdW-DF2": -0.54, "optB88-vdW": -0.74, "spread": "0.26 eV (32%)"}, "vibrations": "calculated", "desorption": {"log10_prefactor_per_second_at_250_C": 17.4, "log10_rate_constant_per_second": {"r²SCAN+rVV10": [9.0, 10.7, 11.7], "rev-vdW-DF2": [12.2, "at once", "at once"], "optB88-vdW": [9.7, 11.2, 12.2], "spread": [3.2, null, null]}}}, "fastest_reaction_by_r²SCAN+rVV10_at_250_C": {"equation": "Si(NCO)₄ → Si(NCO)₃* + NCO*", "doubts": ["Some of these results are doubtful; see the notes after them."], "sort": "scission of its Si–NCO bond", "lengths_at_its_top_Å": {"Si–N, parting": 1.81}, "bader_charge_of_the_gas's_atoms_at_its_end_e": -0.8, "barrier_eV": {"r²SCAN+rVV10": 1.08, "rev-vdW-DF2": 1.13, "optB88-vdW": 1.21, "spread": "0.13 eV (12%)"}, "top_eV": {"r²SCAN+rVV10": 0.28, "rev-vdW-DF2": 0.59, "optB88-vdW": 0.46, "spread": "0.31 eV (111%)"}, "reaction_energy_eV": {"r²SCAN+rVV10": -1.02, "rev-vdW-DF2": -0.45, "optB88-vdW": -0.56, "spread": "0.57 eV (56%)"}, "vibrations": "calculated", "log10_prefactor_per_second_at_250_C": 11.4, "notes_on_the_results": {"doubts": ["Its saddle is DFT's version of a proposed path's top, and wasn't joined to the reactants and the product, so a higher one may lie on the way."]}}, "log10_rate_of_the_fastest_reaction_per_site_per_second": {"r²SCAN+rVV10": [-5.7, -5.2, -6.4], "rev-vdW-DF2": [-9.7, -10.3, -11.0], "optB88-vdW": [-8.3, -9.2, -10.0], "spread": [4.0, 5.1, 4.6]}}, "SiO₂": {"cell": "1.45 nm², 101 atoms before the gas, 1×1 k-points and 540 eV", "whole_molecule": {"held_by": "2 hydrogen bonds between its O and the face's H", "shortest_distances_Å": {"its O to the face's H": 1.94}, "bader_charge_of_the_bound_molecule_e": 0.0, "binding_energy_eV": {"r²SCAN+rVV10": -1.14, "rev-vdW-DF2": -0.95, "optB88-vdW": -1.31, "HSE06-D3(BJ)": -1.2, "ωB97M-V": -1.2, "spread": "0.36 eV (32%)"}, "vibrations": "calculated", "desorption": {"log10_prefactor_per_second_at_250_C": 19.9, "log10_rate_constant_per_second": {"r²SCAN+rVV10": [7.5, 9.9, 11.5], "rev-vdW-DF2": [9.8, 11.8, 13.1], "optB88-vdW": [5.5, 8.2, 10.1], "HSE06-D3(BJ)": [6.9, 9.4, 11.0], "ωB97M-V": [6.9, 9.4, 11.0], "spread": [4.3, 3.6, 3.0]}}}, "fastest_reaction_by_r²SCAN+rVV10_at_250_C": {"equation": "O–H* + Si(NCO)₄ → O–Si(NCO)₃* + HNCO", "sort": "exchange of its NCO with the face's O–H", "lengths_at_its_top_Å": {"O–H, parting": 1.14, "Si–N, parting": 1.82, "H–N, forming": 1.34, "Si–O, forming": 1.8}, "barrier_eV": {"r²SCAN+rVV10": 1.37, "rev-vdW-DF2": 1.27, "optB88-vdW": 1.5, "HSE06-D3(BJ)": 1.44, "ωB97M-V": 1.57, "spread": "0.30 eV (22%)"}, "top_eV": {"r²SCAN+rVV10": 0.23, "rev-vdW-DF2": 0.32, "optB88-vdW": 0.18, "HSE06-D3(BJ)": 0.24, "ωB97M-V": 0.37, "spread": "0.19 eV (83%)"}, "reaction_energy_with_the_by_product_in_the_gas_eV": {"r²SCAN+rVV10": -0.47, "rev-vdW-DF2": -0.39, "optB88-vdW": -0.56, "HSE06-D3(BJ)": -0.48, "ωB97M-V": -0.51, "spread": "0.17 eV (36%)"}, "desorption_barrier_of_the_by_product_eV": {"r²SCAN+rVV10": 0.59, "rev-vdW-DF2": 0.52, "optB88-vdW": 0.6, "HSE06-D3(BJ)": 0.58, "ωB97M-V": 0.55, "spread": "0.08 eV (14%)"}, "vibrations": "calculated", "log10_prefactor_per_second_at_250_C": 12.1}, "log10_rate_of_the_fastest_reaction_per_site_per_second": {"r²SCAN+rVV10": [-5.6, -5.3, -5.0], "rev-vdW-DF2": [-6.7, -6.2, -5.8], "optB88-vdW": [-5.1, -4.8, -4.7], "HSE06-D3(BJ)": [-5.8, -5.4, -5.1], "ωB97M-V": [-7.3, -6.7, -6.2], "spread": [1.9, 1.5]}}}, "inhibitor_on_the_clean_surfaces": {"Cu(111)": {"cell": "0.88 nm², 64 atoms before the gas, 4×4 k-points and 510 eV", "whole_molecule": {"held_by": "1 bond between its N and the face's Cu", "shortest_distances_Å": {"its N to the face's Cu": 2.21}, "bader_charge_of_the_bound_molecule_e": 0.06, "binding_energy_eV": {"r²SCAN+rVV10": -1.18, "rev-vdW-DF2": -0.86, "optB88-vdW": -0.96, "spread": "0.32 eV (27%)"}, "vibrations": "calculated", "desorption": {"log10_prefactor_per_second_at_250_C": 17.2, "log10_rate_constant_per_second": {"r²SCAN+rVV10": [4.3, 6.8, 8.4], "rev-vdW-DF2": [8.1, 9.8, 11.0], "optB88-vdW": [6.9, 8.9, 10.2], "spread": [3.8, 3.0, 2.6]}}}, "fastest_reaction_by_r²SCAN+rVV10_at_250_C": {"equation": "aniline → NHPh* + H*, by N–H scission", "doubts": ["Some of these results are doubtful; see the notes after them."], "sort": "scission of its N–H bond", "lengths_at_its_top_Å": {"N–H, parting": 1.62}, "bader_charge_of_the_gas's_atoms_at_its_end_e": -0.78, "barrier_eV": {"r²SCAN+rVV10": 1.25, "rev-vdW-DF2": 1.4, "optB88-vdW": 1.56, "spread": "0.31 eV (25%)"}, "reaction_energy_eV": {"r²SCAN+rVV10": -0.78, "rev-vdW-DF2": -0.26, "optB88-vdW": -0.29, "spread": "0.52 eV (67%)"}, "vibrations": "calculated", "log10_prefactor_per_second_at_250_C": 12.5, "notes_on_the_results": {"doubts": ["By r²SCAN+rVV10 at 250 °C its H could return within a second, so its rate holds only if that H is carried off.", "Its reaction energy is that of a lower form of the product, to which no way was calculated."]}}, "log10_rate_of_the_fastest_reaction_per_site_per_second": {"r²SCAN+rVV10": [0.6, 1.4, 1.3], "rev-vdW-DF2": [-3.9, -3.1, -2.5], "optB88-vdW": [-4.7, -3.7, -3.0], "spread": [5.3, 5.1, 4.3]}, "other_reactions": [{"equation": "aniline → C₆H₆N* + H*, by C–H scission", "r²SCAN+rVV10": {"reaction_energy_eV": -0.48}}]}, "SiO₂": {"cell": "1.45 nm², 101 atoms before the gas, 1×1 k-points and 540 eV", "whole_molecule": {"held_by": "1 hydrogen bond between its N and the face's H", "shortest_distances_Å": {"its N to the face's H": 1.73}, "bader_charge_of_the_bound_molecule_e": 0.11, "binding_energy_eV": {"r²SCAN+rVV10": -1.13, "rev-vdW-DF2": -1.03, "optB88-vdW": -1.3, "HSE06-D3(BJ)": -1.16, "ωB97M-V": -1.17, "spread": "0.27 eV (24%)"}, "vibrations": "calculated", "desorption": {"log10_prefactor_per_second_at_250_C": 17.4, "log10_rate_constant_per_second": {"r²SCAN+rVV10": [5.1, 7.5, 9.0], "rev-vdW-DF2": [6.3, 8.5, 9.9], "optB88-vdW": [3.1, 5.8, 7.7], "HSE06-D3(BJ)": [4.7, 7.2, 8.8], "ωB97M-V": [4.7, 7.1, 8.7], "spread": [3.2, 2.7]}}}, "fastest_reaction_by_r²SCAN+rVV10_at_250_C": {"equation": "OH* + aniline → NHPh* + H₂O", "doubts": ["Some of these results are doubtful; see the notes after them."], "sort": "condensation of its N–H with the face's O–H group", "lengths_at_its_top_Å": {"N–H, parting": 1.34, "O–H, parting": 1.34, "Si–N, forming": 1.85, "H–O, forming": 1.18}, "barrier_eV": {"r²SCAN+rVV10": 1.66, "rev-vdW-DF2": 1.54, "optB88-vdW": 1.68, "HSE06-D3(BJ)": 1.67, "ωB97M-V": 1.8, "spread": "0.26 eV (16%)"}, "desorption_barrier_of_the_by_product_eV": {"r²SCAN+rVV10": 0.5, "rev-vdW-DF2": 0.38, "optB88-vdW": 0.46, "HSE06-D3(BJ)": 0.39, "ωB97M-V": 0.47, "spread": "0.12 eV (24%)"}, "vibrations": "calculated", "log10_prefactor_per_second_at_250_C": 11.8, "notes_on_the_results": {"doubts": ["An approximate top stands in for its transition state, so its rate is rough.", "Its top is a saddle that a separate search of ours found, and wasn't converged again here."]}}, "log10_rate_of_the_fastest_reaction_per_site_per_second": {"r²SCAN+rVV10": [-6.4, -4.9, -4.1], "rev-vdW-DF2": [-5.8, -4.7, -4.0], "optB88-vdW": [-6.5, -3.6, -3.0], "HSE06-D3(BJ)": [-6.5, -4.7, -4.0], "ωB97M-V": [-8.1, -5.9, -5.0], "spread": [2.3, 2.3, 2.0]}, "other_reactions": [{"equation": "aniline → NHPh* + H*, by N–H scission, opening one of the face's Si–O bonds", "r²SCAN+rVV10": {"reaction_energy_eV": -0.46}, "notes_on_the_results": {"doubts": ["At 250 °C its product mostly falls back."]}}]}}, "inhibitor_layers": {"Cu(111)": {"form": "a layer of C₆H₆N from aniline, held by N–Cu bonds (aniline → C₆H₆N* + ½ H₂)", "height_Å": 6.4, "bonds_to_the_face": {"N–Cu": {"for_each_molecule": 2.0, "mean_Å": 2.04}}, "share_of_the_face_hidden_from_above": 1.0, "widest_opening_from_above_Å": 0.1, "widest_opening_with_one_missing_Å": 1.8, "energy_of_adding_the_first_eV": {"r²SCAN+rVV10": -0.46, "rev-vdW-DF2": -0.1, "optB88-vdW": -0.18, "spread": "0.36 eV (78%)"}, "loss_by_H₂O": {"equation": "C₆H₆N* + H₂O → aniline + OH*", "doubts": ["Some of these results are doubtful; see the notes after them."], "top_eV": {"r²SCAN+rVV10": 0.11, "rev-vdW-DF2": 0.24, "optB88-vdW": 0.2, "spread": "0.13 eV (118%)"}, "reaction_energy_with_the_by_product_in_the_gas_eV": {"r²SCAN+rVV10": 0.24, "rev-vdW-DF2": 0.18, "optB88-vdW": 0.34, "spread": "0.16 eV (67%)"}, "the_same_with_the_product_settled_to_a_lower_form_which_the_rates_do_not_use_eV": {"r²SCAN+rVV10": 0.1, "rev-vdW-DF2": 0.03, "optB88-vdW": 0.17, "spread": "0.14 eV (140%)"}, "vibrations": "calculated", "log10_rate_per_molecule_per_second": {"r²SCAN+rVV10": [0.7, 0.9, 1.0], "rev-vdW-DF2": [-0.9, -0.4, 0.0], "optB88-vdW": [-0.5, 0.0, 0.3], "spread": [1.6, 1.3, 1.0]}, "notes_on_the_results": {"doubts": ["The layer is crowded, in that its weakest molecule gains 0.6 eV less than a lone one in r²SCAN+rVV10. Any one molecule's loss can relieve that, so a fast loss may only thin the layer."]}}, "notes_on_the_results": {"doubts": ["At 200 °C, with the inhibitor at 100 Pa and what it gives off at 0.1 Pa, this layer's free energy is about 1.2 eV a cell above that of the clean face, by r²SCAN+rVV10 and a lone molecule's thermal terms. So it would fill only with more of the inhibitor, or less of that gas."]}}, "SiO₂": {"form": "a layer of C₆H₆N from aniline, held by N–Si bonds, in place of some of the face's OH (aniline + OH* → C₆H₆N* + H₂O)", "molecules_in_the_cell": 5, "molecules_per_nm2": 3.4, "height_Å": 3.9, "bonds_to_the_face": {"N–Si": {"mean_Å": 1.7}}, "hydrogen_bonds": {"the face's O–H to its N": {"for_each_molecule": 0.2, "mean_Å": 1.78}, "its N–H to the face's O": {"for_each_molecule": 0.2, "mean_Å": 2.17}}, "share_of_the_face_hidden_from_above": 0.81, "widest_opening_from_above_Å": 3.2, "widest_opening_with_one_missing_Å": 4.3, "energy_of_adding_the_first_eV": {"r²SCAN+rVV10": 0.11, "rev-vdW-DF2": 0.12, "optB88-vdW": -0.07, "HSE06-D3(BJ)": -0.05, "ωB97M-V": 0.0, "spread": "0.19 eV (173%)"}, "notes_on_the_results": {"doubts": ["By r²SCAN+rVV10 this form wouldn't be taken up in 100 s at 100 Pa and then stay for a second, between 100 and 300 °C, so the layer may not form.", "At 200 °C, with the inhibitor at 100 Pa and what it gives off at 0.1 Pa, this layer's free energy is about 0.4 eV a cell above that of a layer of 1 molecule, by r²SCAN+rVV10 and a lone molecule's thermal terms. So it would fill only with more of the inhibitor, or less of that gas."]}}}, "precursor_on_a_full_layer": {"Cu(111)": {"note": "These take the layer as given, though r²SCAN+rVV10 doesn't show it to stay at 350 °C.", "cell": "1.48 nm², with 212 atoms in the slab and its layer, 2×2 k-points and a cutoff of 540 eV", "whole_molecule": {"held_by": "no bond or hydrogen bond, going by distances", "shortest_distances_Å": {"its Si to an inhibitor's H": 2.93}, "height_of_its_Si_above_the_undisturbed_layer's_highest_heavy_atom_Å": 3.7, "bader_charge_of_the_bound_molecule_e": -0.02, "binding_energy_eV": {"r²SCAN+rVV10": -0.45, "rev-vdW-DF2": -0.38, "optB88-vdW": -0.57, "spread": "0.19 eV (42%)"}, "vibrations": "estimated", "desorption": {"log10_rate_constant_per_second": {"r²SCAN+rVV10": ["at once", "at once", "at once"], "rev-vdW-DF2": ["at once", "at once", "at once"], "optB88-vdW": [12.3, "at once", "at once"]}}}, "log10_rate_of_the_fastest_reaction_per_site_per_second": {"rev-vdW-DF2": [-22.1, -18.5, -16.0], "optB88-vdW": [-18.3, -15.4, -13.3]}}, "SiO₂": "It wasn't calculated, since this layer isn't shown to stay at any of these temperatures, by any of the methods."}, "precursor_on_a_layer_with_one_molecule_missing": {"Cu(111)": {"note": "These take the layer as given, though r²SCAN+rVV10 doesn't show it to stay at 350 °C.", "cell": "1.48 nm², with 199 atoms in the slab and its layer, 2×2 k-points and a cutoff of 540 eV", "whole_molecule": {"held_by": "no bond or hydrogen bond, going by distances", "shortest_distances_Å": {"its C to an inhibitor's H": 2.69}, "height_of_its_Si_above_the_undisturbed_layer's_highest_heavy_atom_Å": 3.5, "bader_charge_of_the_bound_molecule_e": -0.02, "binding_energy_eV": {"r²SCAN+rVV10": -0.47, "rev-vdW-DF2": -0.41, "optB88-vdW": -0.61, "spread": "0.20 eV (43%)"}, "vibrations": "estimated", "desorption": {"log10_rate_constant_per_second": {"r²SCAN+rVV10": ["at once", "at once", "at once"], "rev-vdW-DF2": ["at once", "at once", "at once"], "optB88-vdW": [11.8, 13.0, "at once"]}}}, "fastest_reaction_by_r²SCAN+rVV10_at_250_C": {"equation": "[C₆H₆N]* + Si(NCO)₄ → NCO* + [C₆H₆N]Si(NCO)₃, where the inhibitor's group is in square brackets", "doubts": ["Some of these results are doubtful; see the notes after them."], "sort": "an attack at the N that anchors the inhibitor, with a ligand going to the face's Cu", "lengths_at_its_top_Å": {"Si–N, parting": 1.7, "Si–N, forming": 2.66}, "barrier_eV": {"r²SCAN+rVV10": 1.43, "rev-vdW-DF2": 1.23, "optB88-vdW": 1.11, "spread": "0.32 eV (22%)"}, "top_eV": {"r²SCAN+rVV10": 0.96, "rev-vdW-DF2": 0.82, "optB88-vdW": 0.5, "spread": "0.46 eV (48%)"}, "reaction_energy_with_the_by_product_in_the_gas_eV": {"r²SCAN+rVV10": -0.18, "rev-vdW-DF2": -0.16, "optB88-vdW": -0.05, "spread": "0.13 eV (72%)"}, "desorption_barrier_of_the_by_product_eV": {"r²SCAN+rVV10": 0.66, "rev-vdW-DF2": 0.52, "optB88-vdW": 0.79, "spread": "0.27 eV (41%)"}, "vibrations": "estimated", "log10_prefactor_per_second_at_250_C": 11.1, "notes_on_the_results": {"doubts": ["Its saddle wasn't followed down to the reactants and the products.", "The single point of the reaction's top lies 0.13 eV below the run that made its structure, so the two are probably in different electronic states."]}}, "log10_rate_of_the_fastest_reaction_per_site_per_second": {"r²SCAN+rVV10": [-14.6, -12.3, -10.8], "rev-vdW-DF2": [-12.9, -11.0, -9.6], "optB88-vdW": [-9.1, -7.9, -7.1], "spread": [5.5, 4.4, 3.7]}, "other_reactions": [{"equation": "Si(NCO)₄ → Si(NCO)₃* + NCO*", "doubts": ["Its way in between the inhibitors wasn't followed all the way from the gas, and may have a higher point.", "Some of these results are doubtful; see the notes after them."], "r²SCAN+rVV10": {"reaction_energy_eV": 1.65}, "notes_on_the_results": {"doubts": ["At 250 °C its product mostly falls back.", "Its saddle wasn't followed down to the reactants and the products.", "The search drew one of the face's own Cu atoms 2.1 Å up, and the energies include that. No barrier to that was calculated.", "The search drew one of the face's own Cu atoms 2.3 Å up in the products, and the energies include that. No barrier to that was calculated."]}}]}, "SiO₂": "It wasn't calculated, since this layer isn't shown to stay at any of these temperatures, by any of the methods."}, "comparison": {"about": "These are calculated steps on ideal slabs, and no forecast of whether or where a film grows, even where the methods agree. A rule that we built on such steps called 22 of 50 published cases of selective deposition rightly (44%), where always saying “no selectivity” gets 25. What follows comes from the same states as the rates above. The precursor's uptake is how often an empty site gains it for at least a second. Where the bound molecule stays that long, every collision is assumed to count, less any that a calculated saddle before that state turns back. Otherwise it's the collisions times the chance of its likeliest reaction that leaves its central atom there. It has a range where a product can fall back or carry that atom off, or where the whole molecule, if it ignored its neighbours, would fill most sites but leaves within a second, as the further step that uses that state up takes a second or no time. Where r²SCAN+rVV10 has a by-product leave within that second, its calculated exit is the further step, and gives no range. By our own criterion the inhibitor stays where a lone molecule takes the layer's form within 100 s at 100 Pa, and then can't return to the gas within a second. A form that loses an H to a metal, or an acidic one to a bare metallic nitride's N or a metal's adsorbed O (whose hop to the metal is assumed), stays instead unless it's over 0.2 eV uphill in free energy, with that H adsorbed or gone as H₂ at 0.1 Pa, and always where we lack the H's energy. The layer is then taken to be complete, unless heat removes one of its molecules, or takes one over the top of a scission on a metal (other than a β hydrogen's), within a second, which may only thin it, and the precursor then has no rate. Nor has it where a form that wouldn't last crosses such a top, or loses one of two fragments other than H, sooner than it returns to the gas. Otherwise, where no form stays the surface is taken to be clean, though a few molecules may still break there, and where only another form does, whose layer wasn't calculated, the precursor has no rate. A layer is full by our own cut-off on what a further molecule gains, and a missing molecule's site is as it was before the inhibitor came. Further bonds, cross-links and reactions of a molecule's leftover ligands are left out, and only a few sorts of loss were searched. A form that has given off a by-product is assumed not to return, though on a hydroxylated oxide it might, by taking a neighbouring OH's proton.", "the_inhibitor's_fate": {"Cu(111)": {"note": "These leave out its decomposition, which has no calculated rate.", "r²SCAN+rVV10": ["stays but may not fill its layer", "stays only if its by-product can't return", "doesn't stay"], "rev-vdW-DF2": ["doesn't stay", "doesn't stay", "doesn't stay"], "optB88-vdW": ["doesn't stay", "doesn't stay", "doesn't stay"]}, "SiO₂": {"r²SCAN+rVV10": ["reacts too slowly to stay", "reacts too slowly to stay", "reacts too slowly to stay"], "rev-vdW-DF2": ["reacts too slowly to stay", "reacts too slowly to stay", "reacts too slowly to stay"], "optB88-vdW": ["reacts too slowly to stay", "reacts too slowly to stay", "reacts too slowly to stay"], "HSE06-D3(BJ)": ["reacts too slowly to stay", "reacts too slowly to stay", "reacts too slowly to stay"], "ωB97M-V": ["reacts too slowly to stay", "reacts too slowly to stay", "reacts too slowly to stay"]}}, "log10_of_the_precursor's_uptake_on_Cu(111)_over_that_on_SiO₂": {"without the inhibitor": {"r²SCAN+rVV10": [-0.1, 0.1, "-1.3 to 0.5"], "rev-vdW-DF2": [-2.9, "-4.2 to -1.8", "-5.2 to -1.3"], "optB88-vdW": [-3.2, "-4.4 to -2.0", "-5.4 to -1.4"], "spread": [3.1, 4.5, 4.1]}}, "at_250_C": {"the inhibitor": "By r²SCAN+rVV10, on Cu(111) the inhibitor stays only if its by-product can't return, and on SiO₂ it reacts too slowly to stay. On Cu(111) the layer's form lasts only if the H that it loses is carried off. On Cu(111) H₂O removes a better-held molecule of the layer in about 10^-1 s (C₆H₆N* + H₂O → aniline + OH*, +0.2 eV), which may only thin it, as it's crowded. What that leaves can differ from the calculated gap. On Cu(111) the full layer's free energy is about 1.7 eV a cell above that of the clean face, with its by-product at 0.1 Pa, so it may not fill. On Cu(111) no rate is given for the layer's loss by heat. On SiO₂ the inhibitor would react in about 10^4.9 s, so a longer dose or a slightly lower barrier would leave some of it. On SiO₂ the inhibitor's own barrier is rough, as its top is no saddle. By rev-vdW-DF2 and optB88-vdW, on Cu(111) it doesn't stay.", "without the inhibitor": "By r²SCAN+rVV10, on Cu(111) the precursor is taken up by reacting (Si(NCO)₄ → Si(NCO)₃* + NCO*), at about 10^-5 s⁻¹. On Cu(111) part of that reaction's way has no calculated top, so the rate may be too high. On SiO₂ the precursor is taken up by reacting (O–H* + Si(NCO)₄ → O–Si(NCO)₃* + HNCO), at about 10^-5 s⁻¹. Its calculated uptake is within tenfold on the two by r²SCAN+rVV10, but at least tenfold faster on SiO₂ by rev-vdW-DF2 and optB88-vdW. It's under 10^-4 s⁻¹ on both by all 3 methods."}}, "run_times": {"about": "Measured hours of all the calculations that this pair draws on, most of which other records share. A card is a GPU.", "programs": ["dft", "dft", "PET-MAD-S 1.6.0", "dft-python", "simple-dftd3 1.7"], "r²SCAN+rVV10": {"core_hours": 1487.78}, "rev-vdW-DF2": {"core_hours": 204.82}, "optB88-vdW": {"core_hours": 196.06}, "HSE06-D3(BJ)": {"core_hours": 11.03, "card_hours": 0.09}, "ωB97M-V": {"core_hours": 44.12, "card_hours": 0.17}, "searches, and other runs": {"core_hours": 573.32, "card_hours": 0.23}}}